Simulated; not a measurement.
{"formula": "Ba2RuF8", "space_group": "C2/m", "property": "surface energy and band edges", "of": {"face": "(0 1 0)", "termination": "2 F, with Ba2RuF4 at 1.35 Å beneath it as cut"}, "method": {"name": "r²SCAN on a slab, with HSE06 for the band edges that are marked so", "program": "dft", "known_error": "Magnets with a gap are untested, and on ten faces of other crystals ionisation energies were on average 0.8 eV too low in r²SCAN and 0.4 eV off in HSE06, and up to 1.7 and 1.1 too low."}, "notes": ["The slab was started in the crystal's magnetic order, and no other was tried at the face.", "The band edges are the crystal's own, and leave out the face's states in the gap.", "The moments are sizes, for each element's outermost atoms, however deep those lie. Each is within a sphere whose radius is about 0.4 of its atom's shortest bond, so a change in that bond at the face changes the value by that alone.", "The cut breaks 8.1 Ba–F (2.71 Å) bonds per nm², for the two new faces together.", "The slab's atoms weren't shaken in DFT, so any distortion that orders the orbitals at the face may have been missed. In our tests with a U on six faces whose ions have a choice of orbitals, shaking lowered two surface energies, by 12 and 23%.", "The slab is bare and stoichiometric. A learned potential (PET-OMat) chose its cut and starting positions, from which r²SCAN relaxed it, with its middle held. A reconstruction may have been missed.", "The remaining notes are on the crystal's structure and ground state.", "r²SCAN can choose the wrong magnetic order, or give one to a crystal that really has none."], "caution": "The crystal's structure or ground state is in some doubt; see the notes after the results.", "values": {"surface_energy_J_per_m2": 0.23, "ionisation_energy_eV": 5.98, "electron_affinity_eV": 5.01, "ionisation_energy_hse06_eV": 7.4, "electron_affinity_hse06_eV": 4.56, "gap_at_face_eV": 0.53, "filled_surface_states_above_valence_top_eV": 0.44, "tensile_surface_stress_averaged_over_directions_N_per_m": 0.4, "outer_atoms_move_out_from_slab_middle_A": {"F": -0.13}, "moment_within_spheres_of_topmost_atoms_μB": {"Ru": 1.15}, "their_moment_within_spheres_in_the_crystal_μB": {"Ru": 1.14}}, "structure": {"cell": {"a": 10.683, "b": 7.989, "c": 4.94, "beta": 110.08}, "sites": [["Ba", "4i", 0.3356, 0, 0.6385], ["Ru", "2a", 0, 0, 0], ["F", "4i", 0.1071, 0, 0.7702], ["F", "4i", 0.4097, 0, 0.1922], ["F", "8j", 0.1191, 0.1691, 0.2455]], "relaxed_in": "r²SCAN", "starting_structure": "a calculated one from the Alexandria database", "slab": {"atoms": 110, "thickness_A": 20.0, "surface_cell": {"a": 9.88, "b": 10.68, "gamma": 110.1}}}, "ground_state": {"method": "r²SCAN", "program": "dft", "energy_above_hull_meV_per_atom": 36, "magnetic_order": "antiferromagnetic", "kind_of_order_is_decided_in_this_method": false}, "notes_on_the_results": {"notes": ["The remaining notes are on the crystal's structure and ground state.", "The magnetic order is undecided, since the lowest states are too close to rank with confidence.", "The gap depends on the order: in r²SCAN and on the same k-points, another state, with a net moment of 2.0 μB per formula unit, has a gap that is 0.07 eV narrower.", "Without a U, the gap in r²SCAN of a compound with moments on an open d shell can be several times too narrow.", "The ground state leaves out spin–orbit coupling, which is strong on Ru, and can change or remove the moments, and with them the order and any gap."]}, "run_times": {"this_property": ["The learned potential PET-OMat, first guess at the structure, which DFT may not use (22 atoms): 15 s on 4 vCPUs (AMD EPYC).", "The learned potential PET-OMat, screening and relaxations of candidate slabs, 3 runs (at most 96 atoms): from 65 s (1 face) to 6.7 min (12 faces) on 16 vCPUs (Intel Xeon), summing to 10 min.", "r²SCAN relaxation in a fixed cell, 6 runs (spin-polarised, cell with vacuum): from 83 s (44 atoms, 12 k-points, 6 steps) to 2.0 min (66 atoms, 16 k-points, 4 steps) on 16 vCPUs (AMD EPYC), summing to 10 min.", "r²SCAN single point, 12 runs (spin-polarised): from 15 s (22 atoms, 4×4×4 k-mesh) to 1.9 min (66 atoms, 16 k-points, cell with vacuum) on 16 vCPUs, summing to 12 min.", "r²SCAN single point with band energies, 4 runs (spin-polarised): from 15 s (22 atoms, 48 k-points, bands at 1 k-point) to 2.5 min (66 atoms, 16 k-points, bands at 17 k-points, cell with vacuum) on 16 vCPUs (AMD EPYC), summing to 7.3 min.", "r²SCAN single point with band energies (22 atoms, 18 k-points, bands at 1 k-point, spin-polarised): 16 s on 4 vCPUs (AMD EPYC).", "HSE06 single point with band energies (22 atoms, 18 k-points, bands at 3 k-points, spin-polarised): 47 s on 16 vCPUs (AMD EPYC).", "HSE06 single point, 3 runs (spin-polarised, cell with vacuum): from 3.7 min (44 atoms, 6 k-points) to 5.8 min (44 atoms, 9 k-points) on 16 vCPUs (AMD EPYC), summing to 15 min.", "Together these used 15 vCPU-hours.", "These runs were for 3 cuts of its faces together."]}}